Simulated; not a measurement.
{"formula": "BeZnSi2P4", "space_group": "I-4", "property": "point defect", "of": {"defect": "C on P's site"}, "method": {"name": "DD-RSH-CAM supercell at one k-point, with the atoms held where r²SCAN left them after a search in PBEsol, and corrected for its size", "program": "VASP 6.6.1, with our DFT code for the band gap and the permittivities, and pydefect 0.10.1 for the correction", "known_error": "Four deep acceptors' levels were 0.4 to 1.2 eV deeper than measured."}, "notes": ["Charges from +1 to −1 were calculated, in a supercell of 48 atoms whose images lie 9.8 Å apart. There, at one mean-value k-point, away from Γ, VASP relaxed ten defect structures with PBEsol, and then, with r²SCAN, the best at each charge that the defect held. A relaxation stops, often at its first step in the second functional, once it is predicted to gain under 4 meV more in the first or 8 meV in the second, and that gain is counted. One that runs out of steps may have up to 50 meV left. The size correction (after Kumagai and Oba) uses a static permittivity of 10.5 to 10.8 by axis.", "Only the nearest neighbours are listed, so longer bonds may be left out.", "A shallow level's depth isn't the hybrid's own, since the model takes its mass and permittivity from the study in r²SCAN.", "The remaining notes are on the crystal's structure and ground state.", "The gap in r²SCAN is typically 20 to 30% too narrow, by our tests."], "caution": "Some of these results are doubtful; see the notes after them.", "values": {"host_band_gap_eV": 2.01, "stable_charges": [0, -1], "transition_levels": [{"charges": "0/-1", "above_valence_band_eV": 0.07, "below_conduction_band_eV": 1.94, "kind": "shallow acceptor"}]}, "structure": {"cell": {"a": 5.242, "c": 10.356}, "sites": [["Be", "2a", 0, 0, 0], ["Zn", "2c", 0, 0.5, 0.25], ["Si", "2b", 0, 0, 0.5], ["Si", "2d", 0, 0.5, 0.75], ["P", "8g", 0.2372, 0.2519, 0.8803]], "relaxed_in": "r²SCAN", "starting_structure": "a calculated one from the Open Quantum Materials Database"}, "ground_state": {"method": "r²SCAN", "program": "our DFT code", "energy_above_hull_meV_per_atom": 10, "magnetic_order": "none"}, "notes_on_the_results": {"notes": ["VASP then ran DD-RSH-CAM on two of the defect's structures and on the perfect cell, with the atoms held. Those are the states that were stable in r²SCAN or might become so, and the hybrid hasn't tested any other charge. The valence-band top is the perfect cell's highest level, moved by r²SCAN's step from its k-point to the true top, and the gap of 2.0 eV is DD-RSH-CAM's by our DFT code. DD-RSH-CAM's share of exact exchange falls from 100% at short range to 11% at long range, which is the inverse of the crystal's electronic permittivity, and is half way between at 0.4 Å.", "As the Fermi level rises through the gap, the defect's charge goes from 0 to −1. (0/−1) is shallow: no deeper state of its hole was found, and a hydrogen-like model with a calculated band mass of 0.57 free-electron masses binds it by roughly 0.069 eV. No positive state was found to be stable in the gap.", "Counting from the valence-band top, the study from r²SCAN's energies, in HSE06's gap of 2.0 eV, has (0/−1) shallow, about 0.069 eV from the valence-band top by a hydrogen-like model.", "At a charge of −1, it has 1 Be at 1.87 Å, 2 Si at 1.87 Å and 1 Zn at 2.09 Å, where P had 1 Be at 2.20 Å, 2 Si at 2.26 Å and 1 Zn at 2.34 Å.", "In DD-RSH-CAM some of the charge is in a band at a charge of 0, so that state is left out.", "These further numbers aren't settled. A state at a charge of 0 isn't counted, since some of the charge is in a band. If it is counted, then by DD-RSH-CAM's own states, at 0 and −1, (0/−1) lies 0.32 eV above the valence-band top. The energy of so spread a hole depends on the cell. At its one k-point, the perfect crystal's highest filled level lies 0.16 eV below the valence-band top, and the hole gains up to 0.22 eV by exchange with itself."]}, "run_times": {"this_property": ["Our DFT code, r²SCAN DFPT permittivity and Born charges with their ground state (8 atoms, 5×5×5 k-mesh, further k-points of its own for the field's response): 10 s on 16 vCPUs (AMD EPYC).", "Our DFT code, RPA@r²SCAN dielectric matrix at one q-point with its ground state (8 atoms, 9 k-points, 1,277 empty bands, 150 eV screening cutoff): 25 s on 16 vCPUs (AMD EPYC).", "Our DFT code, DD-RSH-CAM single point (8 atoms, 75 k-points): 27 s on 16 vCPUs (AMD EPYC).", "Our DFT code, DD-RSH-CAM's screened stand-in single point with band energies (8 atoms, 75 k-points, bands at 4 k-points): 54 s on 16 vCPUs (AMD EPYC).", "Our DFT code, r²SCAN single point (8 atoms, 75 k-points): 6 s on 4 vCPUs (AMD EPYC).", "Our DFT code, HSE06 single point with band energies (8 atoms, 75 k-points, bands at 4 k-points): 61 s on 16 vCPUs (AMD EPYC).", "Our DFT code, r²SCAN single point with band energies (8 atoms, 128 k-points, bands at 4 k-points): 9 s on 4 vCPUs (AMD EPYC).", "Our DFT code, r²SCAN DFPT Γ-point phonons, permittivity and Born charges with their ground state (8 atoms, 5×5×5 k-mesh, further k-points of its own for the field's response): 15 s on 16 vCPUs (AMD EPYC).", "pydefect, finite-size charge corrections, 10 runs: 2 to 3 s each on 4 vCPUs (AMD EPYC), summing to 28 s.", "Its runs, timed or not, include those on the perfect crystal, and the semilocal search for the defect's structures."]}}